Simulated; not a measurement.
{"material": "amorphous Co₇₄Si₁₆Ta₁₀", "nominal_atomic_percent": {"Co": 74.0, "Si": 16.0, "Ta": 10.0}, "how_its_cells_were_made": "The learned potential PET-OMat-S 1.0 cooled 4 melts of about 100 atoms (starting temperature 2000 to 2100 K) at 22 to 23 K/ps, with its pressure corrected to DFT's, to 45% of their starting temperature, and then to 300 K in a few ps. VASP, in r²SCAN at one k-point, with collinear spin from a ferromagnetic start, then relaxed each glass's atoms and volume at 0 K. So fast a quench leaves more disorder than a real glass has, and the composition may really crystallise or unmix.", "cell": "Number 4 of 4. One cell's values scatter about the glass's.", "atoms_in_the_cell": {"Co": 74, "Si": 16, "Ta": 10}, "structure": {"method": "A learned potential's quench, relaxed in r²SCAN by VASP.", "cubic_cell_side_angstrom": 10.52, "positions_angstrom": {"Co": [[0.84, 8.31, 2.65], [9.86, 1.96, 9.14], [9.35, 4.2, 3.88], [6.76, 9.2, 8.38], [2.81, 9.16, 9.62], [5.32, 9.4, 3.63], [8.65, 7.96, 7.34], [5.07, 7.55, 1.91], [2.09, 9.39, 7.18], [8.28, 3.68, 8.63], [6.7, 3.31, 0.36], [0.42, 4.91, 5.8], [7.94, 9.95, 6.23], [5.53, 7.3, 7.29], [2.27, 2.33, 2.2], [4.52, 3.53, 0.74], [3.88, 0.68, 2.92], [9.64, 0.26, 0.43], [7.28, 7.85, 5.43], [5.58, 5.11, 2.6], [0.06, 4.22, 9.75], [3.92, 4.51, 4.64], [1.97, 4.05, 0.58], [10.21, 2.04, 2.7], [0.71, 7.35, 6.52], [3.1, 6.61, 3.29], [2.9, 2.26, 4.47], [5.68, 1.21, 1.18], [7.1, 6.85, 9.1], [7.16, 2.63, 2.66], [9.19, 6.34, 5.47], [7.8, 10.1, 3.82], [3.04, 7.28, 7.71], [1.97, 2.6, 8.65], [7.58, 6.76, 1.35], [4.83, 2.55, 8.83], [9.03, 10.11, 8.6], [5.05, 10.47, 9.52], [10.0, 6.55, 0.4], [0.85, 6.6, 4.24], [4.32, 9.29, 7.69], [1.82, 5.06, 7.85], [9.89, 0.39, 4.91], [7.54, 5.98, 3.95], [1.5, 1.02, 6.35], [4.71, 7.69, 9.75], [4.61, 2.49, 6.06], [8.31, 5.11, 10.36], [8.99, 8.62, 1.78], [7.88, 0.63, 1.8], [1.66, 0.02, 1.38], [10.28, 4.31, 1.64], [1.54, 0.59, 3.76], [1.3, 4.23, 3.62], [0.37, 8.23, 8.62], [3.71, 0.17, 5.42], [6.04, 4.67, 9.02], [6.02, 1.11, 4.52], [8.88, 2.71, 0.65], [4.21, 9.71, 1.15], [5.92, 0.79, 7.22], [3.5, 8.26, 5.47], [1.32, 6.04, 1.81], [8.68, 3.97, 6.17], [8.78, 8.21, 9.9], [0.48, 8.76, 0.34], [4.83, 2.74, 3.05], [0.29, 2.63, 5.13], [2.68, 8.02, 1.23], [1.27, 9.16, 4.92], [9.61, 6.49, 2.8], [7.2, 5.69, 6.79], [9.53, 8.44, 4.44], [3.66, 5.87, 0.82]], "Si": [[0.1, 3.39, 7.51], [0.69, 2.12, 0.49], [6.56, 3.06, 7.3], [3.46, 0.95, 7.79], [5.69, 9.42, 5.88], [10.29, 9.63, 6.72], [8.44, 2.01, 4.38], [3.04, 9.04, 3.32], [7.11, 8.06, 3.09], [10.09, 10.25, 2.74], [5.83, 5.86, 0.37], [3.45, 4.36, 9.39], [7.94, 4.64, 2.11], [2.3, 3.45, 6.28], [2.57, 6.06, 5.71], [3.29, 4.42, 2.49]], "Ta": [[9.66, 5.87, 8.18], [1.0, 0.22, 9.05], [5.25, 6.71, 4.67], [7.3, 1.23, 9.51], [6.45, 3.87, 4.76], [3.3, 1.44, 0.05], [6.67, 9.16, 0.54], [8.83, 1.57, 6.95], [4.55, 4.93, 7.05], [1.86, 6.57, 9.82]]}}, "density": {"method": "The volume that VASP's r²SCAN gave after the learned potential's quench.", "known_error": "Against 31 measured amorphous metals it was 3% high on average, and its root-mean-square error in a change was 9%.", "g_per_cm3": 9.44}}